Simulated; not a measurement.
{"formula": "LuBiO3", "space_group": "Pnma", "property": "point defect", "of": {"defect": "Ni on Lu's site"}, "method": {"name": "r²SCAN supercell at one k-point, searched from several starting structures in PBEsol, relaxed in VASP, given its energies by single points in our DFT code, corrected for its size, and set against HSE06's band edges", "program": "VASP 6.6.1 for the supercells' structures, with our DFT code for their energies, our DFT code for the band edges and the permittivity, and pydefect 0.10.1 for the correction", "known_error": "Twenty-nine levels of Ti to Cu, nearly all in tetrahedral semiconductors, were 0.2 eV from measured ones on average, but both in gaps of over 3.5 eV were 0.8 too high; formation energies were 0.5 eV off for Schottky and Frenkel pairs, nearly all in halides, and a like calculation of neutral oxygen vacancies was 0.8 eV off. All those tests but the oxygen vacancies' had VASP's energies for the supercells, and not our DFT code's. The cells weren't relaxed again in our DFT code, which would usually change the energies only slightly. A capture's relaxation and emission peak are more sensitive to that."}, "notes": ["Charges from +3 to −3 were calculated, in a supercell of 80 atoms whose images lie 11.4 Å apart. There, at one mean-value k-point, away from Γ, VASP relaxed 38 defect structures with PBEsol, and then, with r²SCAN, the best at each charge that the defect held. A relaxation stops, often at its first step in the second functional, once it is predicted to gain under 4 meV more in the first or 8 meV in the second, and that gain is counted. One that runs out of steps may have up to 50 meV left. The size correction (after Kumagai and Oba) uses a static permittivity of 25 to 45 by axis.", "Where Ni has a partly filled d or f shell, its levels are less sure, since r²SCAN misplaces such a shell.", "The remaining notes are on the crystal's structure and ground state.", "With spin–orbit coupling a gap in r²SCAN is usually too narrow, so it needn't be nearer the real one than the gap without."], "caution": "Some of these results are doubtful; see the notes after them.", "values": {"host_band_gap_eV": 3.96, "stable_charges": [1, 0, -1, -3], "transition_levels": [{"charges": "+1/0", "above_valence_band_eV": 0.42, "below_conduction_band_eV": 3.54}, {"charges": "0/-1", "above_valence_band_eV": 0.63, "below_conduction_band_eV": 3.33}, {"charges": "-1/-3", "above_valence_band_eV": 2.9, "below_conduction_band_eV": 1.06}], "formation_energy_with_fermi_level_at_valence_band_top_eV": {"+3": 1.07, "+2": 1.72, "+1": 1.0, "0": 1.42, "-1": 2.05, "-2": 5.41, "-3": 7.85}, "formation_energy_with_fermi_level_in_mid_gap_eV": 0.07, "growth_for_these_energies": {"favours_the_defect": "most", "chemical_potentials_from_elements_at_0_K_eV": {"Ni": -1.24, "Lu": -8.0}, "in_equilibrium_with": ["the phases into which the crystal would decompose, in its place", "O₂ gas at 1000 K and 1 bar", "solid Lu₂O₃ from the Materials Project", "solid NiO from the Materials Project"]}, "unpaired_electrons": {"+1": 0, "0": 1, "-1": 2, "-3": 0}, "capture_of_a_carrier": {"charge_before": -3, "captures": "hole", "zero_phonon_line_eV": 2.43, "relaxation_energy_eV": 1.24, "mean_phonon_energy_meV": 31, "huang_rhys_factor": 39.4, "classical_barrier_to_nonradiative_capture_eV": 0.29, "emission_peak_if_radiative_eV": 1.2, "emission_width_at_300_K_eV": 0.63}}, "structure": {"cell": {"a": 6.122, "b": 8.282, "c": 5.683}, "sites": [["Lu", "4a", 0, 0, 0], ["Bi", "4c", 0.0333, 0.25, 0.4878], ["O", "4c", 0.4538, 0.25, 0.639], ["O", "8d", 0.1828, 0.5635, 0.669]], "relaxed_in": "r²SCAN", "starting_structure": "a calculated one from the Open Quantum Materials Database"}, "ground_state": {"method": "r²SCAN", "program": "our DFT code", "energy_above_hull_meV_per_atom": 36, "magnetic_order": "none"}, "notes_on_the_results": {"notes": ["Aligned by the mean electrostatic potential, HSE06's valence-band top lies 0.46 eV below r²SCAN's, and its conduction-band bottom 0.17 eV above r²SCAN's, whose gap is 3.33 eV with the supercell's settings. These values leave out spin–orbit coupling, which narrows the ground state's gap by 0.46 eV. Unless it is said below, a deep level stays put while those edges move, so its depth changes by that edge's shift.", "The formation energies and levels are from single points in our DFT code with r²SCAN, at the same k-point, on the structures that VASP relaxed: the perfect cell's and the defect's at charges of +3, +2, +1, 0, −1, −2 and −3. The elements' energies are our DFT code's too, as the chemical potentials are. The structures, the spins, the orbitals that decide which states count and the relaxation that follows a capture are VASP's. So are r²SCAN's own gap and band edges above.", "The level (−1/−3) takes more than one electron at once (negative U), and there the charge −2 lies 0.46 eV higher.", "At a charge of −1, with two unpaired electrons and 85% of the atoms' spin on one Ni, it has 6 O at 2.11 to 2.20 Å, where Lu had 6 O at 2.24 Å. At a charge of 0, with one unpaired electron and 74% of the atoms' spin on one Ni, it has 6 O at 1.96 to 2.26 Å, where Lu had 6 O at 2.24 Å. At a charge of +1, it has 6 O at 1.95 to 2.00 Å, where Lu had 6 O at 2.24 Å. At a charge of −3, it has 2 O at 1.85 Å, where Lu had 6 O at 2.24 Å (of which 4 O are now 2.51 to 3.51 Å away), and lies 1.4 Å off the site.", "At a charge of +3 it or the atoms near it can rearrange, but the best such structure that was found misses being stable by 0.07 eV where it comes nearest: it has 6 O at 1.86 to 1.97 Å, where Lu had 6 O at 2.24 Å, and lies 0.4 Å off the site, and one O atom has moved 1.0 Å towards the defect's site, and two O have formed a bond of 1.46 Å.", "These energies put the crystal 36 meV per atom above its competing phases of other formulas, so it is taken as level with them, which narrows the chemical potentials' range or fixes them.", "At a charge of −3 the defect can capture a hole from the valence-band top, which frees 2.43 eV. The atoms then move, by 7.6 amu^½ Å in mass-weighted distance, and give 1.24 eV to phonons, so the emission peaks at 1.20 eV. Of that relaxation, 0.25 eV is the correction for the cell's size, mostly for the ions' polarisation beyond it. The motion and its forces are only those within the cell. By the forces that set off that motion, the phonons' mean energy is 31 meV, and so the Huang–Rhys factor is 39. That makes the band 0.46 eV wide at half its height in the cold, and 0.63 eV at 300 K. The two states' parabolas cross 0.29 eV up, which is the classical barrier to capture without light. Any error in HSE06's gap passes into these energies. This capture is at the level (−2/−3), 2.43 eV above the valence-band top and 1.53 eV below the conduction-band bottom. That isn't among the levels above, since the state at a charge of −2 misses being stable by 0.46 eV where it comes nearest. In that state, with one unpaired electron and 84% of the atoms' spin on one Ni, it has 3 O at 1.87 to 2.04 Å, where Lu had 6 O at 2.24 Å (of which 3 O are now 3.22 to 3.32 Å away), and lies 1.3 Å off the site. Stiff modes rule the phonons' mean energy, so the Huang–Rhys factor is a lower bound. This isn't the light of a transition within Ni's own d or f shells, which wasn't calculated. In our tests in GaN, this method's emission peaks were 0.15 to 0.9 eV too low.", "O₂ is taken as no richer than at 1000 K and 1 bar, and all else is at 0 K. With the Fermi level less than 1.91 eV below the conduction-band bottom its energy is below zero, so it would form until it had pushed the Fermi level back.", "At a charge of +2, where it isn't stable, the last carriers may be the band's own, which only so small a cell holds near the defect. The level (+1/0) lies inside r²SCAN's own valence band, and would leave the gap if it moved with that edge to HSE06's. The charge 0 is stable by only 0.11 eV, which is within this method's error, so it may not be stable at all. Only the nearest neighbours are listed, so longer bonds may be left out. In such a compound of Bi, HSE06's gap may be too wide as well as too narrow, and the levels' depths err with it. The edges' error also passes into the formation energies of charged states, and of those with a shallow or localised carrier.", "Another form of this crystal is 5 meV per atom lower, so this one may be unstable to a distortion that this supercell can't hold.", "The remaining notes are on the crystal's structure and ground state.", "Without spin–orbit coupling, a wide gap in r²SCAN of an oxide of Bi is typically within about 10% of the measured edge of absorption."]}, "run_times": {"this_property": ["Our DFT code, r²SCAN single point (20 atoms, 36 k-points): 10 s on 4 vCPUs (AMD EPYC).", "Our DFT code, HSE06 single point with band energies (20 atoms, 24 k-points, bands at 3 k-points): 95 s on 16 vCPUs (AMD EPYC).", "Our DFT code, r²SCAN single point with band energies (20 atoms, 64 k-points, bands at 4 k-points): 17 s on 4 vCPUs (AMD EPYC).", "Our DFT code, r²SCAN DFPT Γ-point phonons, permittivity and Born charges with their ground state (20 atoms, 36 k-points, further k-points of its own for the field's response): 74 s on 16 vCPUs (AMD EPYC).", "pydefect, finite-size charge corrections, 46 runs: 2 to 3 s each on 4 vCPUs, summing to 1.8 min.", "Our DFT code, r²SCAN single point, 8 runs (80 atoms, 1 k-point): from 29 s to 4.3 min (spin-polarised, charged cell) on 4 vCPUs (Intel Xeon), summing to 18 min.", "Its runs, timed or not, include those on the perfect crystal, and any on an element, but not those behind its hull of competing phases."]}}